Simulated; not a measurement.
{"formula": "TlInF4", "space_group": "C2/c", "property": "Bader charges", "method": {"name": "r²SCAN, with Bader's analysis of the density", "program": "our DFT code", "known_error": "In our tests on over 100 crystals, our DFT code's and VASP's mean charges of an element differed by 0.01 e in the median, and by about 0.3 e at most, in perchlorates, where our DFT code's match a calculation with all the electrons."}, "notes": ["A Bader charge is not an oxidation state: in a salt it's usually smaller, and in an alloy it also counts how the atoms share the space.", "Our own script averages the atoms' charges, and gives any maximum of the density on a bond between two like atoms of a non-metal or metalloid to those atoms.", "The values leave out spin–orbit coupling.", "The remaining notes are on the crystal's structure and ground state.", "Without spin–orbit coupling, the gap in r²SCAN of a halide of Tl or Pb is typically about 10% too narrow."], "caution": "The crystal's structure or ground state is in some doubt; see the notes after the results.", "values": {"mean_charges_e": {"Tl": 0.89, "In": 2.21, "F": -0.77}, "mean_basin_volumes_Å3": {"Tl": 28.7, "In": 11.2, "F": 15.2}}, "structure": {"cell": {"a": 13.616, "b": 5.344, "c": 5.804, "beta": 107.44}, "sites": [["Tl", "4e", 0, 0.2282, 0.25], ["In", "4c", 0.25, 0.25, 0], ["F", "8f", 0.1054, 0.3861, 0.9438], ["F", "8f", 0.2027, 0.0627, 0.6641]], "relaxed_in": "r²SCAN", "starting_structure": "a calculated one from the Open Quantum Materials Database"}, "ground_state": {"method": "r²SCAN", "program": "our DFT code", "energy_above_hull_meV_per_atom": 0, "magnetic_order": "none"}, "notes_on_the_results": {"notes": ["The remaining notes are on the crystal's structure and ground state.", "Learned potentials relaxed some other structures of this formula and put them higher, and DFT didn't calculate them, so one may still be lower."]}, "run_times": {"this_property": ["Our DFT code, r²SCAN single point with Bader charges (12 atoms, 200 k-points): 12 s on 4 vCPUs (AMD EPYC)."]}}